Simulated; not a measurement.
{"formula": "CaIr2Ge2", "space_group": "I4/mmm", "property": "thermal expansion", "method": {"name": "the quasi-harmonic approximation to first order (Grüneisen's relation), by finite displacements in r²SCAN", "program": "The DFT code for the forces and stresses, with our own scripts for the phonons and their sums", "known_error": "In our test of r²SCAN on 24 metals, mostly elements, the mean coefficient near 300 K was typically 10% from the measured one, and nine in ten were within 27%, while along an axis r²SCAN and PBEsol differed by up to 7 × 10⁻⁶/K in seven metals, and by 17 in a layered one."}, "notes": ["The phonons are frozen waves at 3 special wavevectors, in supercells of up to 10 atoms, with the crystal pulled and pushed by up to 0.8%.", "The modes and the stiffness are kept as at 0 K, so above 300 K a real crystal's coefficient usually rises further than these do.", "The full quasi-harmonic approximation, which lets the crystal soften as it swells, is no surer than the first order. Here the full approximation takes each frequency as a straight line in the strain. In our test on seven cubic crystals, a fifth to a third of its rise over the first-order value came from that simplification.", "In our test, a finer set of wavevectors typically moved the Grüneisen parameter of a group of modes by under 0.1, but by up to 0.4, and its mean frequency by up to 6%.", "The listed modes are at the volume of 0 K, and their Grüneisen parameters are for pressure from all sides. A single mode's is less sure than a group's, above all at a low frequency.", "In a metal the axes are much less sure than their mean.", "Left out are defects, melting and other changes of phase, and any anharmonicity beyond the modes' shift with strain.", "A mean coefficient is over the directions, and at one temperature unless a range is named. The bulk moduli are Reuss's bound. Those at 0 and 300 K are the static lattice's at those temperatures' volumes, so they have only the softening that comes from swelling. The modes are grouped by frequency, and their Grüneisen parameters are weighted by heat capacity. Those, the thermal pressures and any compliances are at the volume of 0 K with zero-point motion, and the mean coefficient is the thermal pressure over three times the modulus there.", "Wavevectors q are in the reciprocal axes of the conventional cell.", "The values leave out spin–orbit coupling."], "caution": "Some of these results are doubtful; see the notes after them.", "values": {"mean_linear_expansion_at_300_K_1e-6_per_K": 9.5, "expansion_by_axis_at_300_K_1e-6_per_K": {"a": 7.1, "b": 7.1, "c": 14.3}, "thermal_pressure_by_axis_at_300_K_MPa_per_K": {"a": 3.5, "b": 3.5, "c": 3.8}, "compliances_at_0_K_per_TPa": {"S11 + S12": 3.46, "S13": -1.31, "S33": 6.22}, "mean_linear_expansion_by_temperature_1e-6_per_K": {"100 K": 6.4, "200 K": 8.9, "300 K": 9.5, "400 K": 9.7, "500 K": 9.8, "700 K": 9.9, "1000 K": 9.9, "1300 K": null}, "mean_linear_expansion_from_300_to_1000_K_1e-6_per_K": 9.9, "fully_quasi_harmonic_expansion_at_300_K_1e-6_per_K": 10.1, "mean_gruneisen_parameter_at_300_K": 1.65, "mean_frequency_by_third_of_the_modes_cm-1": {"lowest": 94, "middle": 168, "highest": 243}, "gruneisen_parameter_by_third_of_the_modes": {"lowest": 1.6, "middle": 1.9, "highest": 1.4}, "part_of_mean_expansion_by_third_of_the_modes_1e-6_per_K": {"lowest": 3.2, "middle": 3.7, "highest": 2.6}, "thermal_pressure_at_300_K_MPa_per_K": 3.6, "zero_point_swelling_percent_of_volume": 0.36, "volume_at_300_K_Å3_per_atom": 18.09, "density_at_300_K_g_per_cm3": 10.46, "static_bulk_modulus_GPa": 129, "bulk_modulus_at_0_K_GPa": 127, "bulk_modulus_at_300_K_GPa": 122, "heat_capacity_at_constant_pressure_at_300_K_J_per_K_mol_atoms": 24.0, "specific_heat_at_300_K_J_per_g_K": 0.21, "electrons_part_of_heat_capacity_J_per_K_mol_atoms": 0.2, "calculated_wavevectors": [{"at": "q = (0, 0, 1)", "percent_of_zone": 25.0, "modes_as_cm-1_and_gruneisen_parameter": [[56, 1.6], [56, 1.6], [85, 4.3], [112, 1.2], [112, 1.2], [114, 1.5], [153, 2.3], [153, 2.3], [165, 2.5], [227, 1.29], [227, 1.29], [233, 0.91], [250, 1.46], [250, 1.46], [265, 2.23]]}, {"at": "q = (1/2, 0, 1/2)", "percent_of_zone": 50.0, "modes_as_cm-1_and_gruneisen_parameter": [[71, 0.9], [88, 2.6], [91, 1.5], [99, 1.3], [132, 1.2], [137, 1.9], [152, 2.5], [161, 2.5], [175, 2.09], [221, 1.43], [229, 1.19], [237, 1.23], [237, 1.24], [237, 1.38], [264, 2.23]]}, {"at": "q = (1/2, 1/2, 0)", "percent_of_zone": 25.0, "modes_as_cm-1_and_gruneisen_parameter": [[73, 0.8], [88, 0.9], [97, 0.8], [127, 2.7], [131, 1.2], [132, 1.2], [153, 1.9], [158, 1.7], [161, 2.6], [227, 1.17], [234, 1.58], [237, 1.52], [243, 0.77], [244, 1.18], [262, 2.25]]}]}, "structure": {"cell": {"a": 4.16, "c": 10.355}, "sites": [["Ca", "2a", 0, 0, 0], ["Ir", "4d", 0, 0.5, 0.25], ["Ge", "4e", 0, 0, 0.375]], "relaxed_in": "r²SCAN", "starting_structure": "a calculated one from the Materials Project"}, "ground_state": {"method": "r²SCAN", "program": "dft", "energy_above_hull_meV_per_atom": 0, "magnetic_order": "none"}, "notes_on_the_results": {"notes": ["The wavevectors were chosen by the learned potentials PET-OMAD and PET-MAD, which give 10.1 and 9.4 × 10⁻⁶/K for the mean coefficient at 300 K, on structures that the potentials relaxed and DFT didn't. In our tests such a set typically missed a denser one's mean coefficient by 1%, and one time in ten by 4%, and an axis by three times as much.", "By 1300 K its length along an axis has changed by over 1.7%, beyond which this first-order theory isn't trusted. At face value, and if the crystal stays solid, its mean coefficient is 9.9 × 10⁻⁶/K at 1300 K, which isn't counted as a result.", "No mode at these wavevectors has a negative Grüneisen parameter.", "In DFT the crystal has no imaginary mode at the wavevectors that were calculated for these numbers, near the volume that zero-point motion gives it. The electrons are smeared by 0.25 eV, which can hide an instability that comes from states near the Fermi level. The crystal is stable throughout the zone in the learned potentials PET-OMAD, PET-MAD and PET-OMat, on structures that the potentials relaxed and DFT didn't.", "A separate calculation of its harmonic spectrum, by frozen waves, found no imaginary mode at its own wavevectors."]}, "run_times": {"this_property": ["The learned potential PET-OMAD, relaxation, and quasi-harmonic phonons in supercells (5-atom unit cell): 71 s on 4 vCPUs (AMD EPYC).", "The learned potential PET-MAD, relaxation, and quasi-harmonic phonons in supercells (5-atom unit cell): 87 s on 4 vCPUs (AMD EPYC).", "The learned potential PET-OMat, relaxation, and quasi-harmonic phonons in supercells (5-atom unit cell): 64 s on 4 vCPUs (AMD EPYC).", "r²SCAN single point, 44 runs: from 7 s (5 atoms, 972 k-points) to 73 s (10 atoms, 168 k-points) on 4 vCPUs, summing to 17 min.", "r²SCAN single point, 12 runs (10 atoms, 180 k-points): 8 to 27 s each on 16 vCPUs, summing to 3.2 min.", "Together these used 2.3 vCPU-hours."]}}